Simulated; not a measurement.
{"formula": "YMgPd2As2", "space_group": "P6_3/mmc", "property": "electric field gradients and quadrupole couplings", "method": {"name": "r²SCAN", "program": "dft", "known_error": "In our tests on 74 crystals, 83 quadrupole couplings of various elements lay typically 10% from the measured ones, and within 25% four times in five, though small ones can be far off."}, "notes": ["The gradients are for atoms at rest. Vzz is the tensor's principal value of largest size. A coupling is the size of eQVzz/h, for the isotope's tabulated quadrupole moment Q (Stone, IAEA, INDC(NDS)-0833, 2021)."], "caution": "Some of these results are doubtful; see the notes after them.", "structure": {"cell": {"a": 4.278, "c": 13.804}, "sites": [["Y", "2b", 0, 0, 0.25], ["Mg", "2a", 0, 0, 0], ["Pd", "4f", "1/3", "2/3", 0.0964], ["As", "4f", "1/3", "2/3", 0.6251]], "relaxed_in": "r²SCAN", "starting_structure": "a calculated one, made by putting other elements into a structure from the Materials Project or the Crystallography Open Database and relaxing it with the learned potential PET-OMat"}, "values": {"sites": {"Y": {"Vzz_1e21_V_per_m2": 1.08, "asymmetry": 0.0}, "Mg": {"Vzz_1e21_V_per_m2": 0.75, "asymmetry": 0.0, "isotope": "25Mg", "quadrupole_coupling_size_MHz": 3.61, "highest_NQR_line_MHz": 1.08}, "Pd": {"Vzz_1e21_V_per_m2": null}, "As": {"Vzz_1e21_V_per_m2": 7.69, "asymmetry": 0.0, "Vzz_axis": "along c", "isotope": "75As", "quadrupole_coupling_size_MHz": 57.8, "highest_NQR_line_MHz": 28.9}}}, "ground_state": {"method": "r²SCAN", "program": "dft", "energy_above_hull_meV_per_atom": 61, "magnetic_order": "none"}, "notes_on_the_results": {"notes": ["In 10²¹ V/m², Vzz comes out as +8.36 (asymmetry 0.00) at Pd. That isn't given as a value, since it's what is left of large parts that cancel, on which our codes have disagreed.", "By Löwdin's projections, As's p orbital along the axis of Vzz holds 1.29 electrons, and the two across it 1.37 each on average. These counts move charge from anions to cations, so they compare only between sites with like neighbours, and to about 0.03 electron. In our tests an imbalance of under 0.2 electron followed the gradient poorly.", "At Y and Mg, a coarser mesh of k-points may change the gradient by up to a quarter, or by 0.04 × 10²¹ V/m² where it is small."]}, "run_times": {"this_property": ["r²SCAN single point with electric field gradients (12 atoms, 1,125 k-points): 14 s on 16 vCPUs (Intel Xeon).", "r²SCAN single point with electric field gradients (12 atoms, 576 k-points): 32 s on 4 vCPUs (Intel Xeon).", "r²SCAN single point (12 atoms, 576 k-points): 59 s on 4 vCPUs (Intel Xeon).", "Together these used 9.8 vCPU-minutes."]}}